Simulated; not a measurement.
{"formula": "PmTbIn2Te4", "space_group": "P2/m", "property": "plasma frequency and Fermi velocity", "method": {"name": "r²SCAN+rVV10", "program": "Our DFT code and BoltzTraP2 26.3.1", "known_error": "In our tests on 28 metals, its plasma frequencies missed the measured ones by 13% in the median and were mostly too high, most of all in the magnets Fe and FeSn, at 1.7 and 2.6 times the measured."}, "notes": ["BoltzTraP2 interpolated the bands from 1556 irreducible k-points. The sums over the Fermi surface are at 300 K, without spin–orbit coupling. The plasma frequency is Drude's, unscreened. All electrons are taken to have one mean free path λ, which isn't calculated. Correlations that make electrons heavier are left out.", "The remaining notes are on the crystal's structure and ground state.", "Pm and Tb are calculated as trivalent, with their 4f electrons held in the core, so those moments and levels are left out. Their PAW files are pslibrary's, regenerated with an added f projector that was set by agreement with VASP.", "The ground state's values with spin–orbit coupling are our DFT code's without it, plus the changes that VASP finds in r²SCAN, since our DFT code can't add it with our PAW files that hold 4f electrons in the core."], "caution": "Some of these results are doubtful; see the notes after them.", "structure": {"cell": {"a": 7.65, "b": 4.414, "c": 8.414, "beta": 107.61}, "sites": [["Pm", "1a", 0, 0, 0], ["Tb", "1e", 0.5, 0.5, 0], ["In", "1f", 0, 0.5, 0.5], ["In", "1g", 0.5, 0, 0.5], ["Te", "2m", 0.2636, 0, 0.7762], ["Te", "2n", 0.2471, 0.5, 0.2268]], "relaxed_in": "r²SCAN+rVV10", "starting_structure": "a calculated one from the Alexandria database"}, "values": {"plasma_frequency_eV": 0.42, "rms_fermi_velocity_1e5_m_per_s": 3.01, "resistivity_times_mean_free_path_1e-16_ohm_m2": null, "lowest_plasma_frequency_eV": 0.42, "highest_plasma_frequency_eV": 0.43, "resistivity_times_mean_free_path_along_best_axis_1e-16_ohm_m2": 876, "resistivity_times_mean_free_path_along_worst_axis_1e-16_ohm_m2": null}, "ground_state": {"method": "r²SCAN+rVV10", "program": "our DFT code", "energy_above_hull_meV_per_atom": 28, "magnetic_order_without_4f_moments": "none"}, "notes_on_the_results": {"notes": ["The plasma frequency is 0.43 eV at 5° from a and 0.42 across that direction, with a root mean square of 0.42. On their own k-mesh, these sums have 0.026 states per eV and atom at the Fermi level.", "The resistivity times λ is 876 × 10⁻¹⁶ Ω m² along a, 933 along b and 1400 normal to the ab plane, with a harmonic mean of 1000. A product of over 999 isn't given as a value, since it is only rough, and the k-mesh's noise can make it far too low.", "In this method it has few carriers, whose number rests on a slight overlap of the bands, so these figures are only rough.", "The remaining notes are on the crystal's structure and ground state.", "The ground state's bands, in r²SCAN+rVV10, touch or overlap only slightly, and that functional can close a real gap."]}, "run_times": {"this_property": ["Our DFT code, r²SCAN+rVV10 single point with band energies, 7 runs (8 atoms, 168 k-points): from 10 s (bands at 320 k-points) to 54 s (bands at 1,556 k-points) on 16 vCPUs, summing to 2.2 min.", "BoltzTraP2, band interpolation and Boltzmann transport, 4 runs (8 atoms, 3 bands): from 3 s (84 irreducible k-points) to 9 s (1,556 irreducible k-points) on 4 vCPUs (AMD EPYC), summing to 19 s.", "Together these used 36 vCPU-minutes."]}}